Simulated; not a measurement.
{"formula": "La3Sb2As", "space_group": "Immm", "property": "plasma frequency and Fermi velocity", "method": {"name": "r²SCAN+rVV10", "program": "The DFT code and BoltzTraP2 26.3.1", "known_error": "In our tests on 28 metals, its plasma frequencies missed the measured ones by 13% in the median and were mostly too high, most of all in the magnets Fe and FeSn, at 1.7 and 2.6 times the measured."}, "notes": ["BoltzTraP2 interpolated the bands from 1178 irreducible k-points. The sums over the Fermi surface are at 300 K, without spin–orbit coupling. The plasma frequency is Drude's, unscreened. All electrons are taken to have one mean free path λ, which isn't calculated. Correlations that make electrons heavier are left out."], "caution": "Some of these results are doubtful; see the notes after them.", "structure": {"cell": {"a": 4.518, "b": 6.43, "c": 13.629}, "sites": [["La", "2a", 0, 0, 0], ["La", "4i", 0, 0, 0.3426], ["Sb", "4j", 0.5, 0, 0.1693], ["As", "2d", 0.5, 0, 0.5]], "relaxed_in": "r²SCAN+rVV10", "starting_structure": "a calculated one from the Alexandria database"}, "values": {"plasma_frequency_eV": 0.88, "rms_fermi_velocity_1e5_m_per_s": 3.8, "resistivity_times_mean_free_path_1e-16_ohm_m2": 255, "lowest_plasma_frequency_eV": 0.84, "highest_plasma_frequency_eV": 0.9, "resistivity_times_mean_free_path_along_best_axis_1e-16_ohm_m2": 246, "resistivity_times_mean_free_path_along_worst_axis_1e-16_ohm_m2": 273}, "ground_state": {"method": "r²SCAN+rVV10", "program": "dft", "energy_above_hull_meV_per_atom": 22, "magnetic_order": "none"}, "notes_on_the_results": {"notes": ["The plasma frequency is 0.90 eV along b, 0.89 along a and 0.84 along c, with a root mean square of 0.88. On their own k-mesh, these sums have 0.067 states per eV and atom at the Fermi level.", "The resistivity times λ is 246 × 10⁻¹⁶ Ω m² along a, 247 along b and 273 along c, with a harmonic mean of 255.", "In this method it has few carriers, whose number rests on a slight overlap of the bands, so these figures are only rough.", "The remaining notes are on the crystal's structure and ground state.", "Spin–orbit coupling takes the ground state's density of states at the Fermi level from 0.07 to 0.09 per eV per atom."]}, "run_times": {"this_property": ["r²SCAN+rVV10 single point with band energies (6 atoms, 240 k-points, bands at 77 k-points): 21 s on 4 vCPUs (AMD EPYC).", "r²SCAN+rVV10 single point with band energies, 6 runs (6 atoms, 240 k-points): from 9 s (bands at 188 k-points) to 26 s (bands at 1,178 k-points) on 16 vCPUs (AMD EPYC), summing to 85 s.", "BoltzTraP2, band interpolation and Boltzmann transport, 4 runs (6 atoms, 5 bands): from 3 s (454 irreducible k-points) to 6 s (1,178 irreducible k-points) on 4 vCPUs (Intel Xeon), summing to 17 s.", "Together these used 25 vCPU-minutes."]}}